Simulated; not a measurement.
{"step": "N• + H₂ → N–H + H", "site": "a dangling bond on N, backed by two Si", "place": "0.5 Å into the amorphous Si₃N₄ from interface 2, Si(001) under Si₃N₄", "stack": "Si₃N₄ on Si(001)", "series": ["the step X• + H₂ → X–H + H (X is the site's own atom), at the dangling bonds in a stack of Si₃N₄ on Si(001)"], "model": "The clean cell has 253 atoms and is 11.5 × 11.5 Å in the plane. It repeats 19 Å of Si and 10 Å of amorphous Si₃N₄, with no vacuum. In the plane the Si has r²SCAN's lattice constant (a = 5.444 Å). The film is one small network of about 2.9 g/cm³, which stands in for the glass. 12% of its atoms are H, which its band edges and permittivity leave out. The channel's atoms with one, two and three bonds to N number 1, 6 and 2 at interface 1, and 2, 5 and 3 at interface 2. The cell has one twofold N atom and one fourfold N atom. The cell is one of 48 networks that were annealed by switching bonds under a model of springs, with 18 H atoms on chosen sorts of site. The learned potential PET-MAD relaxed the lowest, and r²SCAN chose among eight for a low energy, a clean gap, a small field in the channel and a usual density. The cell was aged until 47 anneals and pushes with PET-MAD proposed nothing that r²SCAN put 0.01 eV lower. r²SCAN then relaxed its atoms and its period. A real interface has many local structures, and this is only one.", "method": "Plane-wave PAW DFT in our DFT code, with waves that fade out about a cutoff of 510 eV and end at 561, the one k-point (¼, ¼, ¼) and 0.01 eV of Gaussian smearing. A model of springs sketched routes for this step, with its possible partners and the sides from which they meet. PET-MAD and another learned potential followed those, and proposed 2 routes. The meta-GGA r²SCAN took a single point at each one's top, and relaxed the ends of each, with all atoms free in a fixed lattice. It ran a climbing-image nudged elastic band of five inner images on 2 of them, and the one with about the lowest top is given, with a preference for the named bonds and for low ends. The values in the screened hybrid HSE06, the double range-separated hybrid HISS, the long-range corrected hybrid LC-ωPBE, r²SCAN+rVV10 and the GGA RPBE are single points on r²SCAN's structures. The periodic images of each stage's fitted dipole are removed by this study's own model of layered dielectrics. Every functional's start, top and end were solved with a search for lower electronic states. This is one step at one site of one model, and another mechanism can be lower. The energies have no vibrations, tunnelling or temperature.", "known_errors": "Against 10 measured activation energies of H₂'s reaction with dangling bonds and of the H's loss, with zero-point terms, HSE06 was 0.35 eV off on average (16% of their size). That missed our marks, but beat predicting no change between like cases. The others' mean misses were: HISS 0.36 eV (17%), r²SCAN 0.39 eV (18%). At the Si and Ge of a channel, its barriers counted from H₂ in the gas were on average 0.33 eV too low (21%), and its energies to free an H atom 0.48 eV too high (18%). Some of the measured barriers count from H₂ dissolved in the oxide, which could move that first error by 0.1 eV (6%) either way. Those are all in Si, SiGe, SiC or SiO₂, and no other material's, passivant's or step's energy was checked. In 162 cases drawn at random, a wider search from another seed found a top over 0.1 eV lower in r²SCAN for 11, by up to 1.05 eV (65% of its barrier). In 124 cases, VASP's r²SCAN barrier on the same structures differed by 0.01 eV on average (0.9%).", "notes": ["In r²SCAN the H that is given off ends bonded to Si157, and not as a free atom.", "The hybrids' values are single points on r²SCAN's path.", "In HSE06, HISS, LC-ωPBE, r²SCAN, r²SCAN+rVV10 and RPBE throughout the step a carrier stays in the stack's own bands, or on atoms further from the site, so the reacting atoms have another charge than the cell's, and the energies have no correction."], "conventions": "The reaction energy is the end's less the start's. Each is this route's own local minimum, with the reactants or the products side by side, and their lowest form can lie well under it. Atoms keep their numbers in the clean stack, but for added ones and the site's own H, which follow those, and z runs across the layers. Each near atom is given in one periodic image, so a bond may cross the cell's edge. An IAO charge is an atom's charge in our DFT code's intrinsic atomic orbitals.", "bonds_in_r²SCAN": {"broken": ["Si157–N199", "H254–H255"], "formed": ["N135–H254", "Si157–H255"]}, "barrier_eV": {"HSE06": 0.26, "HISS": 0.29, "LC-ωPBE": 0.35, "r²SCAN": 0.25, "r²SCAN+rVV10": 0.25, "RPBE": 0.29}, "reverse_barrier_eV": {"HSE06": 1.71, "HISS": 1.89, "LC-ωPBE": 1.89, "r²SCAN": 1.67, "r²SCAN+rVV10": 1.64, "RPBE": 1.5}, "reaction_energy_eV": {"HSE06": -1.45, "HISS": -1.61, "LC-ωPBE": -1.54, "r²SCAN": -1.41, "r²SCAN+rVV10": -1.39, "RPBE": -1.22}, "agreement_of_the_functionals": {"spread_of_the_barrier": "0.10 eV, or 38% of HSE06's barrier", "all_give_the_reaction_energy_one_sign": true}, "paths": {"r²SCAN": {"distance_along_it_angstrom": [0.0, 1.95, 3.29, 5.61, 6.25, 8.8, 10.6], "uncorrected_energy_eV": [0.0, 0.25, -0.48, -0.56, -0.41, -0.53, -1.41], "lengths_angstrom": {"N135–H254": [2.71, 1.34, 1.02, 1.05, 1.02, 1.02, 1.02], "Si157–N199": [1.96, 1.99, 1.99, 2.0, 2.0, 1.99, 3.01], "Si157–H255": [2.61, 2.61, 3.11, 3.02, 3.41, 3.24, 1.51], "H254–H255": [0.75, 0.94, 2.57, 1.78, 2.22, 2.58, 2.79]}}}, "hydrogen's_vibrations_in_r²SCAN": {"moving_atoms_with_all_others_held": ["H254", "H255"], "harmonic_modes_per_cm": {"start": [345, 414, 587, 673, 710, 4066], "top": ["858i", 475, 753, 1205, 1395, 1703], "end": [643, 663, 1000, 1170, 1975, 3196]}, "zero_point_energy_to_add_eV": {"barrier": {"H": -0.078, "D": -0.055}, "reverse_barrier": {"H": -0.193, "D": -0.137}, "reaction_energy": {"H": 0.115, "D": 0.081}}}, "rates": {"about": "Estimates as (kT/h) exp(−barrier/kT), with any zero-point term above, and with no entropy or tunnelling. They are for atoms that already lie as at that end, so the supply of a reactant isn't in them. A barrier under 0.15 eV has none, nor has a path with no top between its ends, or an end that is held or that lies over a dip. The isotope ratio is from the harmonic partition functions of the modes above. An error of 0.1 eV is a factor of 18 at 125 °C, and of 6 at 400 °C.", "forward at 125 °C": {"log10_per_second": {"HSE06": 10.6, "HISS": 10.2, "LC-ωPBE": 9.5, "r²SCAN": 10.7, "r²SCAN+rVV10": 10.7, "RPBE": 10.2}, "spread_in_decades": 1.2, "rate_over_that_with_D_for_every_moving_H": 2.9}, "forward at 400 °C": {"log10_per_second": {"HSE06": 11.8, "HISS": 11.6, "LC-ωPBE": 11.1, "r²SCAN": 11.9, "r²SCAN+rVV10": 11.9, "RPBE": 11.6}, "spread_in_decades": 0.8, "rate_over_that_with_D_for_every_moving_H": 2.3}, "reverse at 125 °C": {"log10_per_second": {"HSE06": -6.3, "HISS": -8.6, "LC-ωPBE": -8.6, "r²SCAN": -5.8, "r²SCAN+rVV10": -5.4, "RPBE": -3.6}, "spread_in_decades": 5.0, "rate_over_that_with_D_for_every_moving_H": 5.2}, "reverse at 400 °C": {"log10_per_second": {"HSE06": 1.8, "HISS": 0.4, "LC-ωPBE": 0.4, "r²SCAN": 2.1, "r²SCAN+rVV10": 2.3, "RPBE": 3.4}, "spread_in_decades": 3.0, "rate_over_that_with_D_for_every_moving_H": 2.7}}, "electrons_in_HSE06": {"gap of Si, eV": 1.13, "start": {"iao_charges": {"H254": 0.03, "H255": 0.0, "N135": -1.18}, "hirshfeld_spins": {"Si16": 0.09, "N247": 0.08, "Si17": 0.08, "Si7": 0.07}}, "top": {"iao_charges": {"H254": 0.17, "H255": -0.23, "N135": -1.1}, "hirshfeld_spins": {"Si16": 0.12, "Si17": 0.08, "N247": 0.07, "Si8": 0.06}}, "end": {"iao_charges": {"H254": 0.3, "H255": -0.18, "N135": -1.05}, "hirshfeld_spins": {"N247": 0.12, "Si16": 0.11, "Si9": 0.06, "Si17": 0.04}}}, "ends_in_r²SCAN": {"start": [{"atom": "H254", "bonds_angstrom": {"H255": 0.755}}, {"atom": "H255", "bonds_angstrom": {"H254": 0.755}}, {"atom": "N135", "bonds_angstrom": {"Si189": 1.631, "Si195": 1.643}, "bond_angles_degrees": [117.0]}], "end": [{"atom": "H254", "bonds_angstrom": {"N135": 1.017}}, {"atom": "H255", "bonds_angstrom": {"Si157": 1.507}}, {"atom": "N135", "bonds_angstrom": {"H254": 1.017, "Si195": 1.689, "Si189": 1.696}, "bond_angles_degrees": [111.4, 113.8, 122.7]}]}, "near_atoms_in_r²SCAN_angstrom": {"start": {"H255": [0.03, 1.1, 0.68], "H254": [-0.08, 0.45, 0.33], "N135": [-0.53, -0.86, -2.0], "Si17": [2.06, -0.8, 0.8], "N214": [0.63, 1.52, -1.73], "Si8": [2.0, 1.28, -0.69], "Si14": [-1.86, -1.35, 0.92], "Si26": [0.15, -1.15, 2.19], "Si3": [-2.53, 0.68, -0.06], "Si157": [-1.11, 1.72, -1.58], "Si195": [0.26, -2.3, -2.06], "Si12": [-2.06, 2.52, 1.34], "Si24": [0.06, 2.71, 2.37], "Si189": [-1.5, -0.5, -3.26], "Si16": [1.9, 2.99, 0.91], "Si35": [0.12, 0.72, 3.64], "Si194": [0.54, 1.65, -3.42], "N199": [-1.31, 1.29, -3.48], "N223": [-1.18, 3.44, -1.48], "N125": [-0.8, -3.56, -1.52], "N241": [-3.12, -1.01, -3.19], "N202": [0.82, -2.61, -3.73], "N236": [-1.25, -1.23, -4.87]}, "top, those over 0.1 Å from the start": {"H255": [0.0, 0.0, 0.0], "H254": [-0.21, -0.37, -0.84]}, "end, those over 0.1 Å from the start": {"H255": [-0.12, 1.51, 0.42], "H254": [0.09, -0.21, -1.77], "N135": [-0.51, -0.96, -2.12], "N214": [0.66, 1.41, -1.78], "Si157": [-0.77, 1.85, -0.9], "Si195": [0.27, -2.45, -2.1], "Si189": [-1.53, -0.47, -3.39], "Si194": [0.43, 1.62, -3.47], "N199": [-1.26, 1.18, -3.8], "N223": [-1.03, 3.49, -1.32], "N236": [-1.27, -1.36, -4.9]}}, "other_routes_in_r²SCAN": ["Its top lies 0.00 eV over the given one's."], "run_times": ["r²SCAN relaxation in our DFT code (253 atoms): 48 s on 16 vCPUs (AMD EPYC).", "r²SCAN single point with a search for lower states in our DFT code, 5 runs (252 to 254 atoms): 81 to 301 s each on 16 vCPUs (AMD EPYC, Intel Xeon).", "sketches of the reaction's routes from a model of springs: 4 s on 2 vCPUs (AMD EPYC).", "searches for saddles and their ends with a learned potential, and not DFT (254 atoms): 19 s on one shared H100.", "r²SCAN single point in our DFT code, 2 runs (254 atoms): 67 to 106 s each on 16 vCPUs (AMD EPYC, Intel Xeon).", "r²SCAN relaxation of a reaction's end in our DFT code, 5 runs (252 to 254 atoms): 111 to 291 s each on 16 vCPUs (AMD EPYC).", "search of the reaction's routes with the learned potential PET-MAD (254 atoms): 2,023 s on 16 vCPUs (AMD EPYC).", "r²SCAN elastic band in our DFT code, 2 runs (254 atoms): 1,756 to 2,686 s each on 16 vCPUs (AMD EPYC, Intel Xeon).", "HSE06 single point with a search for lower states in our DFT code, 5 runs (252 to 254 atoms): 26 to 73 s each on one H200.", "HISS single point with a search for lower states in our DFT code, 5 runs (252 to 254 atoms): 42 to 95 s each on one H200.", "RPBE single point with a search for lower states in our DFT code, 5 runs (252 to 254 atoms): 102 to 212 s each on 16 vCPUs (AMD EPYC, Intel Xeon).", "r²SCAN+rVV10 single point with a search for lower states in our DFT code, 5 runs (252 to 254 atoms): 123 to 306 s each on 16 vCPUs (AMD EPYC, Intel Xeon).", "LC-ωPBE single point with a search for lower states in our DFT code, 5 runs (252 to 254 atoms): 60 to 201 s each on one H200.", "r²SCAN displacements of hydrogen in our DFT code, 3 runs (254 atoms): 444 to 914 s each on 16 vCPUs (AMD EPYC, Intel Xeon)."]}